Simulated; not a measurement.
{"formula": "MgGa5", "space_group": "P-62m", "property": "plasma frequency and Fermi velocity", "method": {"name": "r²SCAN", "program": "The DFT code and BoltzTraP2 26.3.1", "known_error": "In our tests on 28 metals, its plasma frequencies missed the measured ones by 13% in the median and were mostly too high, most of all in the magnets Fe and FeSn, at 1.7 and 2.6 times the measured."}, "notes": ["BoltzTraP2 interpolated the bands from 2540 irreducible k-points. The sums over the Fermi surface are at 300 K, without spin–orbit coupling. The plasma frequency is Drude's, unscreened. All electrons are taken to have one mean free path λ, which isn't calculated. Correlations that make electrons heavier are left out."], "caution": "The crystal's structure or ground state is in some doubt; see the notes after the results.", "values": {"plasma_frequency_eV": 10.13, "rms_fermi_velocity_1e5_m_per_s": 13.5, "resistivity_times_mean_free_path_1e-16_ohm_m2": 6.77, "lowest_plasma_frequency_eV": 9.88, "highest_plasma_frequency_eV": 10.61, "resistivity_times_mean_free_path_along_best_axis_1e-16_ohm_m2": 6.22, "resistivity_times_mean_free_path_along_worst_axis_1e-16_ohm_m2": 7.08}, "structure": {"cell": {"a": 5.108, "c": 4.829}, "sites": [["Mg", "1a", 0, 0, 0], ["Ga", "2c", "1/3", "2/3", 0], ["Ga", "3g", 0.3391, 0, 0.5]], "relaxed_in": "r²SCAN", "starting_structure": "a calculated one from the Materials Project"}, "ground_state": {"method": "r²SCAN", "program": "dft", "energy_above_hull_meV_per_atom": 148, "magnetic_order": "none"}, "notes_on_the_results": {"notes": ["The plasma frequency is 9.88 eV in the ab plane and 10.61 along c, with a root mean square of 10.13. On their own k-mesh, these sums have 0.39 states per eV and atom at the Fermi level.", "The resistivity times λ is 7.08 × 10⁻¹⁶ Ω m² in the ab plane and 6.22 along c, with a harmonic mean of 6.77.", "The remaining notes are on the crystal's structure and ground state.", "Another structure of this formula, one from the Materials Project in space group C2/m, lies 41 meV per atom below the crystal."]}, "run_times": {"this_property": ["r²SCAN single point with band energies, 6 runs (6 atoms, 8×8×8 k-mesh): from 9 s (bands at 168 k-points) to 54 s (bands at 320 k-points) on 4 vCPUs, summing to 3.2 min.", "r²SCAN single point with band energies, 3 runs (6 atoms, 8×8×8 k-mesh): from 9 s (bands at 370 k-points) to 38 s (bands at 2,540 k-points) on 16 vCPUs (Intel Xeon), summing to 69 s.", "BoltzTraP2, band interpolation and Boltzmann transport, 5 runs (6 atoms, 7 bands): from 14 s (168 irreducible k-points) to 73 s (2,540 irreducible k-points) on 4 vCPUs (AMD EPYC), summing to 2.3 min.", "Together these used 40 vCPU-minutes."]}}